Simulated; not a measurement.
{"formula": "BeZnSi2As4", "space_group": "I-4", "property": "point defect", "of": {"defect": "C on As's site"}, "method": {"name": "HSE06 supercell at one k-point, with the atoms held where r²SCAN left them after a search in PBEsol, and corrected for its size", "program": "VASP 6.6.1, with our DFT code for the band gap and the permittivities, and pydefect 0.10.1 for the correction", "known_error": "Only two deep acceptors' levels were checked, which were 0.06 and 0.13 eV deeper than measured."}, "notes": ["Charges from +1 to −1 were calculated, in a supercell of 48 atoms whose images lie 10.2 Å apart. There, at one mean-value k-point, away from Γ, VASP relaxed nine defect structures with PBEsol, and then, with r²SCAN, the best at each charge that the defect held. A relaxation stops, often at its first step in the second functional, once it is predicted to gain under 4 meV more in the first or 8 meV in the second, and that gain is counted. One that runs out of steps may have up to 50 meV left. The size correction (after Kumagai and Oba) uses a static permittivity of 11.5 to 11.7 by axis.", "Only the nearest neighbours are listed, so longer bonds may be left out.", "A shallow level's depth isn't the hybrid's own, since the model takes its mass and permittivity from the study in r²SCAN.", "The remaining notes are on the crystal's structure and ground state.", "The gap in r²SCAN is typically 20 to 30% too narrow, by our tests."], "caution": "Some of these results are doubtful; see the notes after them.", "values": {"host_band_gap_eV": 1.76, "stable_charges": [0, -1], "transition_levels": [{"charges": "0/-1", "above_valence_band_eV": 0.05, "below_conduction_band_eV": 1.71, "kind": "shallow acceptor"}]}, "structure": {"cell": {"a": 5.464, "c": 10.814}, "sites": [["Be", "2a", 0, 0, 0], ["Zn", "2c", 0, 0.5, 0.25], ["Si", "2b", 0, 0, 0.5], ["Si", "2d", 0, 0.5, 0.75], ["As", "8g", 0.2374, 0.248, 0.8802]], "relaxed_in": "r²SCAN", "starting_structure": "a calculated one from the Open Quantum Materials Database"}, "ground_state": {"method": "r²SCAN", "program": "our DFT code", "energy_above_hull_meV_per_atom": 10, "magnetic_order": "none"}, "notes_on_the_results": {"notes": ["VASP then ran HSE06 on two of the defect's structures and on the perfect cell, with the atoms held. Those are the states that were stable in r²SCAN or might become so, and the hybrid hasn't tested any other charge. The valence-band top is the perfect cell's highest level, moved by r²SCAN's step from its k-point to the true top, and the gap of 1.8 eV is HSE06's by our DFT code.", "As the Fermi level rises through the gap, the defect's charge goes from 0 to −1. (0/−1) is shallow: no deeper state of its hole was found, and a hydrogen-like model with a calculated band mass of 0.5 free-electron masses binds it by roughly 0.051 eV. No positive state was found to be stable in the gap.", "Counting from the valence-band top, the study from r²SCAN's energies, in the same gap, has (0/−1) shallow, about 0.051 eV from the valence-band top by a hydrogen-like model.", "At a charge of −1, it has 1 Be at 1.86 Å, 2 Si at 1.88 Å and 1 Zn at 2.09 Å, where As had 1 Be at 2.28 Å, 2 Si at 2.37 Å and 1 Zn at 2.42 Å.", "In HSE06 some of the charge is in a band at a charge of 0, so that state is left out.", "These further numbers aren't settled. A state at a charge of 0 isn't counted, since some of the charge is in a band. If it is counted, then by HSE06's own states, at 0 and −1, (0/−1) lies 0.18 eV above the valence-band top. The energy of so spread a hole depends on the cell. At its one k-point, the perfect crystal's highest filled level lies 0.17 eV below the valence-band top, and the hole gains up to 0.14 eV by exchange with itself."]}, "run_times": {"this_property": ["Our DFT code, r²SCAN single point (8 atoms, 75 k-points): 8 s on 4 vCPUs (AMD EPYC).", "Our DFT code, HSE06 single point with band energies (8 atoms, 5×5×5 k-mesh, bands at 4 k-points): 80 s on 16 vCPUs (AMD EPYC).", "Our DFT code, r²SCAN single point with band energies (8 atoms, 128 k-points, bands at 4 k-points): 11 s on 4 vCPUs (AMD EPYC).", "Our DFT code, r²SCAN DFPT Γ-point phonons, permittivity and Born charges with their ground state (8 atoms, 128 k-points, 432-point k-mesh for the density and further k-points of its own for the field's response): 55 s on 16 vCPUs (AMD EPYC).", "pydefect, finite-size charge corrections, 9 runs: 2 to 3 s each on 4 vCPUs (AMD EPYC), summing to 25 s.", "Its runs, timed or not, include those on the perfect crystal, and the semilocal search for the defect's structures."]}}